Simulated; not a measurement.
{"property": "capture of carriers at a defect's level", "host": "wurtzite GaN", "formula": "GaN", "space_group": "P6_3mc", "defect": "Fe on a site of Ga next to an interstitial Be", "symbol": "Fe_Ga–Be_i", "level": "(+2/+1)", "method": "Every value is calculated by DFT, and not measured, in our plane-wave PAW DFT code. Each is under its method's name: the screened hybrid HSE06; DD-r²SCAN, which is r²SCAN with a share of 1/ε∞ = 0.184 of unscreened exact exchange; the middle-range hybrid HISS; or plain r²SCAN, whose gap is too narrow. The cell has 156 sites, on r²SCAN's lattice, with one mean-value k-point and smooth cutoffs centred on 480 eV (HSE06 and HISS) and 510 eV (DD-r²SCAN and r²SCAN). Each charge's start came from a search of many sites, shapes and spins in r²SCAN and HSE06, on an earlier build. HSE06 relaxed those starts. To find two states that a downhill path joins, one charge's structure is then given the other charge and relaxed. Each method relaxed both states at those spins, and followed each along the line through the minima, with closed shells kept unpolarised. Lower electronic states were searched for at both minima's structures, and not at the other points. The points take a looser SCF tolerance than the default, which moved a test's energy by under 0.2 meV. Where the carrier leaves its orbital on the defect, the difference of the two curves is extended as a straight line. Levels have Kumagai and Oba's correction (Phys. Rev. B 89, 195205), and count from that method's own band edges. The ions beyond the cell are added, as a second vibration that a point charge displaces, to the relaxation energies, Huang–Rhys factors, light, barriers and cross-sections. Cross-sections follow Alkauskas, Yan and Van de Walle (Phys. Rev. B 90, 075202), on each method's anharmonic curves. All take HSE06's electron–phonon coupling with the bands within 26 meV of the edge, uncorrected for the cell's charge, and a point charge's Sommerfeld factor at HSE06's harmonic mean mass. That analysis is by our own code. There is no spin–orbit coupling, dispersion term, vibrational entropy or narrowing of the gap by vibrations.", "lab_check": {"result": "This kind missed most of the marks that were set before it was compared with measurements. Only its levels passed. The figures are HSE06's, mostly for Si, Ge and GaN, and no gate oxide or silicon nitride was checked.", "levels": "Passed in HSE06 and DD-r²SCAN, and missed in the other two. 55 of 57 were found, and missed by 0.13 eV on average (10% of the gap), and by up to 0.67. DD-r²SCAN's missed by 0.13, HISS's by 0.18 and r²SCAN's by 0.28. Differences within a host missed by 0.14 eV, which is 90% of their mean size, though those over 0.2 eV had the right sign in 93% of pairs. The only three in oxides (Ga₂O₃ and ZnO) were all about 0.4 eV too shallow (34 to 71% of their depth). HSE06's gaps of GaN and AlN are 8% too narrow, and the other hybrids' 5 to 16% too wide. Oxides' gaps may be further off.", "relaxation_energies": "Missed. 20 were too large by 0.17 eV on average (53% of the measured mean), as an offset and not a factor, and the other hybrids' were larger still. In GaN about 0.07 eV of that comes from how the measured ones are defined. Changes within a host were good to 28%, and those over 0.1 eV had the right sign in 96% of pairs. Ten phonon energies were 37% too low, largely as they leave out the ions beyond the cell.", "light": "Missed. All 16 energies were too low, by 0.45 eV on average (17%; DD-r²SCAN's missed by 12% and HISS's by 11%) and by up to 1.3 in ZnO, though changes over 0.2 eV within a host all had the right sign. Ten widths in GaN were within 11% on average, but their order was unreliable.", "cross_sections": "Missed badly. 30 of 44 got a value. The 16 that release under three times their relaxation energy were off by a median factor of 10, and by up to 10⁵. The other 14 were off by a median factor of about 6,000, and by up to 10¹⁰ or more, nearly all too low, as were all 7 at attractive centres.", "barriers": "Missed. The cross-sections' own had a value for only 11, which missed by 0.02 eV on average, or as much as their size. Of the 16 classical barriers on the curves, 8 were under 0.1 eV, and the rest were 0.12 to 2.3 eV. So a high barrier or a small cross-section here doesn't show that the real capture is slow."}, "known_error": "A random sample, of 69 levels of 25 defects, was repeated in HSE06 in a cell about twice as large, at one k-point. In gaps over 2 eV the levels moved by 0.3% of the gap on average, the relaxation energies by 1.5% of their mean and the barriers by 5% of theirs. In narrower gaps those were 1.3%, 7% and 27%, the last mostly in a few cases. Cross-sections typically moved under twofold, but at worst by over 10⁵ (in Ge). By the later, fuller set of those repeats, about one in nine distances between the minima, and one in seven Huang–Rhys factors, moved by 10% or more. Searching 26 crossings in all coordinates changed their barriers by about 20% of their mean, and lowered 5 by over 0.1 eV. In a small cell, VASP's HSE06 repeated 172 sums of the two relaxation energies to 0.3% of their mean in the wider gaps, and to 0.5% in the narrower. In one more it ended in another electronic state, and was 55% higher. A barrier that rests on an extended curve is rough. Searching 61 defects again, with three times the random moves, found a lower state at 7 of their 183 stable charges (4%).", "definitions": "Q is the mass-weighted distance along the straight line from the higher charge's minimum (x = 0) to the lower's (x = 1). A charge's relaxation energy is its energy at the other's structure above its own minimum. Its phonon energy is from the cell's curvature along Q about that minimum, and its Huang–Rhys factor counts the phonons in its relaxation. A barrier on the curves is the least classical energy at which the two states meet, with the carrier at its band's edge. Tunnelling or a crossing off the line can make a real activation energy far lower, and a repulsive centre's field adds to it. Marcus's is (released − λ)²/4λ, for the mean relaxation energy λ, where the two are within twofold. A capture is inverted if it releases more than the final charge's relaxation energy. Light's energies are vertical ones, between the level and that band's edge. They're given where they lie in the gap and both charges keep the carrier on the defect, and don't show that it glows. A width is at half height, for a Gaussian. It takes one vibration along the line for all those in the cell, and so is narrower than they would give wherever soft and stiff ones both take part. A cross-section is for direct capture by many phonons alone, into one final structure, and is the coefficient over √(3kT/m), with the density-of-states mass. It leaves out capture through excited or hydrogen-like states, other vibrations, Auger capture and light, so a real one can be far larger. The carrier is taken to be in its band, though many oxides trap holes by themselves. A host's atom between the sites, with an empty site beside it, has sometimes just swung aside by about 1 Å, with its bonds whole. A small v is a vacancy.", "notes_with_values_in_HSE06_unless_they_name_another_method": ["Some of these results are doubtful; see the notes after them."], "band_gap_eV": {"HSE06": 3.21, "DD-r²SCAN": 3.69, "HISS": 4.06, "r²SCAN": 2.36}, "level_above_valence_band_eV": {"HSE06": 1.64, "DD-r²SCAN": 1.98, "HISS": 1.66, "r²SCAN": 1.43}, "distance_between_the_minima_u½Å": {"HSE06": 1.27, "DD-r²SCAN": 1.36, "HISS": 1.3, "r²SCAN": 1.32}, "longest_move_of_an_atom_Å": {"HSE06": 0.09, "DD-r²SCAN": 0.1, "HISS": 0.1, "r²SCAN": 0.11}, "part_of_each_relaxation_energy_from_ions_beyond_the_cell_eV": 0.14, "states": [{"charge": 2, "net_spin_μB": 5, "structure_in_HSE06": "One Fe lies on a 4-fold site of Ga, with 4 N at 1.95 to 2.10 Å. One Be lies between the sites, with 3 N at 1.66 to 1.67 Å and 6 Ga at 2.26 to 2.61 Å. Those two atoms are 3.75 Å apart.", "relaxation_energy_eV": {"HSE06": 0.6, "DD-r²SCAN": 0.63, "HISS": 0.67, "r²SCAN": 0.53}, "phonon_energy_meV": {"HSE06": 50, "DD-r²SCAN": 49, "HISS": 53, "r²SCAN": 44}, "Huang_Rhys_factor": {"HSE06": 11.0, "DD-r²SCAN": 12.0, "HISS": 12.0, "r²SCAN": 10.0}}, {"charge": 1, "net_spin_μB": 4, "structure_in_HSE06": "One Fe lies on a 4-fold site of Ga, with 4 N at 2.00 to 2.25 Å. One Be lies between the sites, with 3 N at 1.62 to 1.68 Å and 5 Ga at 2.23 to 2.57 Å. Those two atoms are 3.85 Å apart.", "relaxation_energy_eV": {"HSE06": 0.57, "DD-r²SCAN": 0.59, "HISS": 0.64, "r²SCAN": 0.49}, "phonon_energy_meV": {"HSE06": 46, "DD-r²SCAN": 45, "HISS": 49, "r²SCAN": 41}, "Huang_Rhys_factor": {"HSE06": 11.0, "DD-r²SCAN": 12.0, "HISS": 12.0, "r²SCAN": 10.0}}], "electron_capture": {"reaction": "Fe_Ga–Be_i(+2) + e⁻ → Fe_Ga–Be_i(+1)", "centre": "attractive", "energy_released_eV": {"HSE06": 1.57, "DD-r²SCAN": 1.71, "HISS": 2.4, "r²SCAN": 0.94}, "Marcus's_barrier_eV": {"HSE06": 0.42, "DD-r²SCAN": 0.5, "HISS": 1.15, "r²SCAN": 0.09}, "emitted_light_eV": {"HSE06": 1.0, "DD-r²SCAN": 1.12, "HISS": 1.75, "r²SCAN": 0.45}, "its_width_at_0_K_eV": {"HSE06": 0.42, "DD-r²SCAN": 0.42, "HISS": 0.46}, "absorbed_light_that_frees_the_carrier_eV": {"HSE06": 2.17, "DD-r²SCAN": 2.34, "HISS": 3.07, "r²SCAN": 1.47}, "doubts_on_the_cross_section": "With the coupling at Fe_Ga–Be_i(+2) instead, HSE06 gives 3.1e-17 cm². An attractive centre often captures much faster through its hydrogen-like states.", "direct_multiphonon_cross_section_at_300_K_cm²": {"HSE06": 1.2e-18, "DD-r²SCAN": 1.7e-19, "HISS": 8e-24, "r²SCAN": 7.6e-16}, "its_range_among_the_hybrids_in_decades": 5.2, "in_HSE06": {"coupling_eV_per_u½Å": 0.015, "coupling_taken_at": "Fe_Ga–Be_i(+1)", "Sommerfeld_factor_at_300_K": 15.0, "coefficient_at_300_K_cm³_per_s": 3e-11, "cross_section_cm²": {"150 K": 1e-18, "450 K": 2.3e-18}, "its_activation_energy_near_300_K_eV": 0.03}}, "hole_capture": {"reaction": "Fe_Ga–Be_i(+1) + h⁺ → Fe_Ga–Be_i(+2)", "centre": "repulsive", "energy_released_eV": {"HSE06": 1.64, "DD-r²SCAN": 1.98, "HISS": 1.66, "r²SCAN": 1.43}, "Marcus's_barrier_eV": {"HSE06": 0.48, "DD-r²SCAN": 0.77, "HISS": 0.38, "r²SCAN": 0.42}, "emitted_light_eV": {"HSE06": 1.05, "DD-r²SCAN": 1.35, "HISS": 0.99, "r²SCAN": 0.9}, "its_width_at_0_K_eV": {"HSE06": 0.44, "DD-r²SCAN": 0.44, "HISS": 0.47, "r²SCAN": 0.4}, "absorbed_light_that_frees_the_carrier_eV": {"HSE06": 2.21, "DD-r²SCAN": 2.57, "HISS": 2.31, "r²SCAN": 1.91}, "direct_multiphonon_cross_section_at_300_K_cm²": {"HSE06": 2.5e-22, "DD-r²SCAN": 2.3e-24, "HISS": 1.1e-21, "r²SCAN": 1.1e-21}, "its_range_among_the_hybrids_in_decades": 2.7, "in_HSE06": {"coupling_eV_per_u½Å": 0.0063, "coupling_taken_at": "Fe_Ga–Be_i(+2)", "Sommerfeld_factor_at_300_K": 0.0056, "coefficient_at_300_K_cm³_per_s": 2.5e-15, "cross_section_cm²": {"150 K": 1.8e-23, "450 K": 1.9e-21}, "its_activation_energy_near_300_K_eV": 0.12}}, "agreement_between_methods": {"the_level_lies": {"in the gap's upper half": "HSE06, DD-r²SCAN and r²SCAN", "in the gap's lower half": "HISS"}, "the_lower_barrier_on_the_curves_is": {"the hole's": "HSE06 and HISS", "the electron's": "DD-r²SCAN and r²SCAN"}, "the_electron's_capture_is": {"inverted": "HSE06, DD-r²SCAN, HISS and r²SCAN"}, "the_hole's_capture_is": {"inverted": "HSE06, DD-r²SCAN, HISS and r²SCAN"}, "range_of_λ_among_the_hybrids_as_percent_of_its_mean": 12}, "atoms_in_HSE06": {"orbital_that_takes_the_carrier": "By Löwdin's projections at x = 0.5 and one k-point, which can make like atoms differ, it has 88% on Fe1 (mostly d), and 0% on the half of the atoms that is furthest from the defect.", "bonds_and_near_distances_that_change_most_Å_from_+2_to_+1": ["N1–Fe1 2.104 → 2.247", "N6–Fe1 1.959 → 2.080", "Ga4–N1 2.040 → 1.990", "Ga3–N1 2.022 → 1.972", "Ga2–N1 2.022 → 1.973", "Ga5–N6 1.942 → 1.896"], "columns": "atom | place at x = 0, in Å from the defect's middle | move to x = 1, in Å | moments at x = 0 and 1, in μB | Bader charges likewise", "nearest_atoms": ["Fe1 | -1.58 -0.91 0.43 | -0.06 -0.04 -0.05 | 4.06 3.56 | 1.62 1.25", "Be1 | 1.58 0.91 -0.43 | 0.04 0.02 0.00 | 0.01 0.00 | 1.69 1.69", "N1 | 0.16 0.09 -0.21 | 0.07 0.04 -0.04 | 0.10 0.04 | -1.92 -1.93", "N2 | 3.01 0.07 -0.20 | 0.03 0.01 0.00 | 0.01 0.00 | -1.90 -1.90", "N3 | 1.57 2.57 -0.20 | 0.02 0.02 0.00 | 0.01 0.00 | -1.90 -1.90", "N4 | -1.60 -2.76 -0.18 | 0.01 -0.09 -0.02 | 0.17 0.07 | -1.66 -1.70", "N5 | -3.20 -0.01 -0.19 | -0.07 0.05 -0.02 | 0.17 0.07 | -1.66 -1.70", "N6 | -1.61 -0.93 2.39 | 0.00 0.00 0.07 | 0.17 0.05 | -1.65 -1.69", "Ga1 | 3.32 1.92 0.59 | 0.01 0.01 0.00 | 0.00 0.00 | 1.66 1.65", "Ga2 | 1.57 -1.12 0.58 | -0.04 0.02 -0.01 | 0.01 0.01 | 1.66 1.66", "Ga3 | -0.19 1.92 0.58 | 0.00 -0.04 -0.01 | 0.01 0.01 | 1.66 1.66", "Ga4 | -0.05 -0.03 -2.24 | 0.00 0.00 0.03 | 0.01 0.01 | 1.67 1.68", "Ga5 | -0.04 -0.02 3.09 | -0.02 -0.01 0.00 | 0.02 0.01 | 1.70 1.69"]}, "curves_in_HSE06": {"columns": "x | Q in u½Å | the cell's energy in eV above its own minimum, of Fe_Ga–Be_i(+2) | of Fe_Ga–Be_i(+1). Brackets mark a point that the curve leaves out, as one charge's electrons are changing their state there or before it, and a dash one that wasn't obtained.", "points": ["-2.16 | -2.74 | 2.617 | (4.515)", "-1.62 | -2.06 | 1.415 | 3.046", "-1.08 | -1.38 | 0.614 | 1.899", "-0.54 | -0.69 | 0.149 | 1.023", "0.00 | 0.00 | 0.000 | 0.423", "0.25 | 0.32 | 0.030 | 0.237", "0.50 | 0.64 | 0.118 | 0.105", "0.75 | 0.95 | 0.260 | 0.026", "1.00 | 1.27 | 0.455 | 0.000", "1.58 | 2.01 | 1.092 | 0.136", "2.22 | 2.82 | 2.073 | 0.592", "2.88 | 3.67 | 3.371 | 1.390", "3.60 | 4.58 | 5.032 | 2.588"]}, "host_crystal": {"primitive_cell_Å": ["3.1839 0.0000 0.0000", "-1.5920 2.7574 0.0000", "0.0000 0.0000 5.1846"], "supercell_matrix": [[3, -1, 1], [-2, -3, 2], [1, -2, -2]], "nearest_image_Å": 12.6, "means_over_directions_in_r²SCAN": {"optical_permittivity": 5.43, "static_permittivity": 9.95, "mean_longitudinal_optical_phonon_meV": 91}, "masses_of_one_band_and_valley_in_HSE06": {"electron": {"density_of_states": 0.2, "harmonic_mean": 0.2}, "hole": {"density_of_states": 1.4, "harmonic_mean": 0.51}}}, "notes_on_the_results": {"notes_with_values_in_HSE06_unless_they_name_another_method": ["This Fe_Ga–Be_i(+1) lies 0.45 eV above the lowest that was found at that charge, and so is metastable. The level between the two charges' lowest states is at 1.19 eV from the valence band's edge."]}, "run_times": ["HSE06 relaxation and search for lower electronic states in our DFT code, 4 runs (157 atoms): 32 to 70 s each on one H100.", "HSE06 in our DFT code: both charges' relaxations, the points of both curves, and the searches for lower electronic states (157 atoms): 349 s on one H100.", "HSE06 relaxation of the perfect supercell, and band edges in the primitive cell, in our DFT code (156 atoms): 19 s on one H200.", "HSE06 electron–phonon couplings with the band edges in our DFT code (157 atoms): 224 s on one H100.", "DD-r²SCAN in our DFT code: both charges' relaxations, the points of both curves, and the searches for lower electronic states (157 atoms): 373 s on one H100.", "DD-r²SCAN relaxation of the perfect supercell, and band edges in the primitive cell, in our DFT code (156 atoms): 17 s on one H200.", "HISS in our DFT code: both charges' relaxations, the points of both curves, and the searches for lower electronic states (157 atoms): 441 s on one H100.", "HISS relaxation of the perfect supercell, and band edges in the primitive cell, in our DFT code (156 atoms): 28 s on one H200.", "r²SCAN in our DFT code: both charges' relaxations, the points of both curves, and the searches for lower electronic states (157 atoms): 1,932 s on 32 vCPUs (AMD EPYC 9755).", "r²SCAN relaxation of the perfect supercell, and band edges in the primitive cell, in our DFT code (156 atoms): 12 s on one H200."]}